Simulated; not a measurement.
{"formula": "LaPtZn", "space_group": "P-6m2", "property": "electric field gradients and quadrupole couplings", "method": {"name": "r²SCAN", "program": "dft", "known_error": "These runs use's own PAW data, which differ from the ground state's."}, "notes": ["The gradients are for atoms at rest. Vzz is the tensor's principal value of largest size. A coupling is the size of eQVzz/h, for the isotope's tabulated quadrupole moment Q (Stone, IAEA, INDC(NDS)-0833, 2021).", "Spin–orbit coupling is left out, which can move the gradients at and beside Pt. In our tests it moved some heavy elements' by next to nothing, and Bi's in Bi₂Se₃ by over half.", "We haven't compared a gradient at Pt with measurement, so the known error doesn't cover it."], "caution": "Some of these results are doubtful; see the notes after them.", "structure": {"cell": {"a": 4.432, "c": 3.958}, "sites": [["La", "1a", 0, 0, 0], ["Pt", "1d", "1/3", "2/3", 0.5], ["Zn", "1f", "2/3", "1/3", 0.5]], "relaxed_in": "r²SCAN", "starting_structure": "a calculated one from the Alexandria database"}, "values": {"sites": {"La": {"Vzz_1e21_V_per_m2": -5.09, "asymmetry": 0.0, "isotope": "139La", "quadrupole_coupling_size_MHz": 25.4, "highest_NQR_line_MHz": 5.43}, "Pt": {"Vzz_1e21_V_per_m2": 28.6, "asymmetry": 0.0, "Vzz_axis": "along c"}, "Zn": {"Vzz_1e21_V_per_m2": 9.7, "asymmetry": 0.0, "isotope": "67Zn", "quadrupole_coupling_size_MHz": 28.6, "highest_NQR_line_MHz": 8.58}}}, "ground_state": {"method": "r²SCAN", "program": "dft", "energy_above_hull_meV_per_atom": 33, "magnetic_order": "none"}, "notes_on_the_results": {"notes": ["By Löwdin's projections in the DFT code, Pt's d orbitals hold 9.17 electrons, and dxy + dx²−y² − (dxz + dyz)/2 − dz² is −0.02, with z along the axis of Vzz. These counts move charge from anions to cations, so they compare only between sites with like neighbours, and to about 0.03 electron. A positive imbalance makes Vzz more positive, but uneven p orbitals, which aren't counted, often outweigh it.", "The gradient at Pt is what is left of large parts that cancel.", "At La and Zn, a coarser mesh of k-points may change the gradient by up to a quarter, or by 0.04 × 10²¹ V/m² where it is small.", "The remaining notes are on the crystal's structure and ground state.", "The crystal lies 33 meV per atom above another structure of this formula, one built by analogy with a form of CePtZn, in space group Pnma."]}, "run_times": {"this_property": ["r²SCAN single point with electric field gradients (3 atoms, 17,500 k-points): 3.2 min on 4 vCPUs (Intel Xeon).", "r²SCAN single point with electric field gradients on a coarser k-mesh as a check (3 atoms, 7,581 k-points): 17 s on 4 vCPUs (Intel Xeon).", "r²SCAN single point (3 atoms, 3,825 k-points): 12 s on 4 vCPUs (AMD EPYC).", "Together these used 15 vCPU-minutes."]}}